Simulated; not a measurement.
{"formula": "CuTaO3", "space_group": "C2/m", "property": "lattice thermal conductivity", "of": {"temperature_K": 300}, "method": {"name": "the phonons' Boltzmann equation with three-phonon, four-phonon and isotope scattering, and wave-like tunnelling between branches, on forces from r²SCAN", "program": "The DFT code, phono3py 4.13 and FourPhonon 1.3, with our own scripts for the force constants", "known_error": "In our test of r²SCAN near 300 K on 44 crystals that are bonded in three dimensions, it lay typically 13% above single crystals' measured values and 50% above polycrystals', and one in ten was off by a factor of 2."}, "notes": ["The crystal is taken as perfectly ordered, and any mixing of its elements on one kind of site, as in a solid solution, would usually lower the conductivity, and greatly if their masses differ widely.", "The conductivity is a mean over directions, for the perfect lattice as it is at 0 K, whether or not that survives to this temperature.", "The force constants were fitted to the forces in 70 randomly displaced supercells, with Born charges found by perturbation theory with r²SCAN.", "The strongest bonds set the cubic forces' share, which says little of a loosely held atom.", "The carriers' medians are weighted by the heat that each mode carries, and that of the free path needn't be the product of the other two. These medians follow whichever modes still carry the heat, so more scattering can raise them.", "The carriers' speed along a direction is only its part that way, and the figures that name no direction are of the mean.", "Branches are counted from the lowest at each wavevector.", "The phonons' mesh has 350 wavevectors, and a listed mode's share of the heat is that of all its equivalent wavevectors together. The modes nearest Γ also stand for the longer waves that the mesh misses, so their shares, and those of the lowest frequencies, depend on the mesh. The four-phonon rates are sampled at random, so the lifetime and share of a mode that is scattered mostly that way can be far off.", "Tunnelling between branches is in the conductivity, and is left out of the shares of the heat and of the medians.", "The grains' walls are taken to scatter every phonon. The values by axis within one grain have the bulk crystal's tunnelling.", "An element's sites are numbered in the order in which the structure lists them.", "Wavevectors q are in the reciprocal axes of the conventional cell.", "The values leave out spin–orbit coupling.", "The remaining notes are on the crystal's structure and ground state.", "r²SCAN binds monovalent Cu in oxides too weakly against divalent Cu and the metal, by about 0.1 eV for each Cu atom in our test against measurement. So it makes Cu₂O unstable against CuO and Cu, though the real one is stable.", "r²SCAN puts Cu's and Ag's filled d levels too high, so such a compound's gap is typically 0.8 to 1.5 eV too narrow, and can close."], "caution": "The crystal's structure or ground state is in some doubt; see the notes after the results.", "structure": {"cell": {"a": 9.523, "b": 8.534, "c": 6.762, "beta": 90.21}, "sites": [["Cu", "4g", 0, 0.1542, 0], ["Cu", "4i", 0.2187, 0, 0.2034], ["Ta", "4h", 0, 0.2005, 0.5], ["Ta", "4i", 0.252, 0, 0.7294], ["O", "4i", 0.1287, 0, 0.4431], ["O", "4i", 0.3185, 0, 0.9793], ["O", "8j", 0.0958, 0.1631, 0.7588], ["O", "8j", 0.1312, 0.3386, 0.3915]], "relaxed_in": "r²SCAN", "starting_structure": "a calculated one from the Materials Project"}, "values": {"conductivity_W_per_m_K": 3.2, "conductivity_by_axis_W_per_m_K": {"a": 3.6, "b": 2.6, "c": 3.4}, "principal_conductivities_W_per_m_K": [1.8, 2.6, 5.1], "isotopically_pure_conductivity_W_per_m_K": 3.2, "conductivity_in_100_nm_grains_W_per_m_K": 2.1, "conductivity_by_axis_within_one_100_nm_grain_W_per_m_K": {"a": 2.2, "b": 1.9, "c": 2.1}, "frequency_below_which_heat_is_carried_in_100_nm_grains_cm-1": {"50%": 43, "90%": 226}, "percent_of_heat_by_the_lowest_three_branches_in_100_nm_grains": 66, "lattice_thermal_diffusivity_mm2_per_s": 1.3, "isochoric_heat_capacity_MJ_per_m3_K": 2.34, "heat_carriers": {"median_free_path_nm": 47, "median_speed_km_per_s": 2.2, "median_lifetime_ps": 21, "percent_of_heat_capacity_that_carries_half_the_heat": 0.53}, "heat_carriers_along_the_best_direction": {"median_speed_km_per_s": 2.2, "median_lifetime_ps": 27, "percent_of_heat_capacity_that_carries_half_the_heat": 0.25}, "heat_carriers_along_the_worst_direction": {"median_speed_km_per_s": 1.1, "median_lifetime_ps": 19, "percent_of_heat_capacity_that_carries_half_the_heat": 0.42}, "frequency_below_which_heat_is_carried_cm-1": {"50%": 33, "90%": 160}, "percent_of_heat_by_frequency_cm-1": {"0 to 50": 72, "50 to 100": 13, "100 to 150": 4, "150 to 200": 3, "200 to 250": 2, "250 to 300": 2, "over 300": 4}, "percent_of_heat_by_branch": {"1": 20, "2": 40, "3": 18, "4": 5, "5": 0, "6": 0, "7 to 60": 16}, "modes_that_carry_the_most_heat": [{"branch": 2, "at": "q = (1/5, 0, 0)", "equivalent_wavevectors": 2, "frequency_cm-1": 16, "speed_km_per_s": 3.0, "lifetime_ps": 150, "percent_of_heat": 6.9}, {"branch": 3, "at": "q = (1/5, 0, 0)", "equivalent_wavevectors": 2, "frequency_cm-1": 30, "speed_km_per_s": 4.7, "lifetime_ps": 31, "percent_of_heat": 3.6}, {"branch": 2, "at": "q = (1/5, 0, 1/7)", "equivalent_wavevectors": 2, "frequency_cm-1": 24, "speed_km_per_s": 4.4, "lifetime_ps": 36, "percent_of_heat": 3.2}, {"branch": 2, "at": "q = (1/5, 1/5, 0)", "equivalent_wavevectors": 4, "frequency_cm-1": 22, "speed_km_per_s": 2.2, "lifetime_ps": 61, "percent_of_heat": 2.8}, {"branch": 3, "at": "q = (0, 0, 1/7)", "equivalent_wavevectors": 2, "frequency_cm-1": 38, "speed_km_per_s": 5.8, "lifetime_ps": 15, "percent_of_heat": 2.7}, {"branch": 2, "at": "q = (1/5, 1/5, 1/7)", "equivalent_wavevectors": 4, "frequency_cm-1": 28, "speed_km_per_s": 3.1, "lifetime_ps": 30, "percent_of_heat": 2.5}, {"branch": 1, "at": "q = (1/5, 1/5, 0)", "equivalent_wavevectors": 4, "frequency_cm-1": 20, "speed_km_per_s": 2.2, "lifetime_ps": 51, "percent_of_heat": 2.4}, {"branch": 2, "at": "q = (1/5, 0, −1/7)", "equivalent_wavevectors": 2, "frequency_cm-1": 24, "speed_km_per_s": 2.6, "lifetime_ps": 66, "percent_of_heat": 2.1}], "heat_capacity_weighted_anharmonic_linewidth_percent_of_frequency": 2.9, "cubic_forces_at_classical_thermal_displacements_percent_of_harmonic": 16, "four_phonon_percent_of_heat_carrying_phonons_scattering": 16, "tunnelling_percent_of_conductivity": 10}, "ground_state": {"method": "r²SCAN", "program": "dft", "energy_above_hull_meV_per_atom": 42, "magnetic_order": "none"}, "notes_on_the_results": {"notes": ["The direction of the lowest principal value lies 43° from c.", "The conductivity would be 19% higher without four-phonon scattering, and unchanged in the relaxation-time approximation.", "Our own correction for the longest sound waves, which phono3py's mesh samples poorly, gives 16% of the conductivity.", "Tunnelling isn't calculated again for the mean values without four-phonon scattering, with one isotope of each element and in grains, but is held at 0.31 W/(m K).", "By the fitted force constants, the lowest optical mode at Γ is 47 cm⁻¹, with 79% of its kinetic energy on Ta (43% on Ta2 and 36% on Ta1), 11% on Cu and 10% on O; and the lowest mode of the waves that double the cell, at q = (1, 0, 1/2), is 27 cm⁻¹, with 49% of its kinetic energy on Ta (25% on Ta2 and 24% on Ta1), 29% on Cu (15% on Cu1 and 15% on Cu2) and 22% on O (14% on O2). Under 40 cm⁻¹ the fit can be off by tens of cm⁻¹, and can hide a weak instability.", "A separate calculation of its harmonic spectrum, by frozen waves, found no imaginary mode at its own wavevectors.", "The remaining notes are on the crystal's structure and ground state.", "Learned potentials relaxed some other structures of this formula and put them higher, and DFT didn't calculate them, so one may still be lower."]}, "run_times": {"this_property": ["Drawing of randomly displaced supercells: 2 s on 4 vCPUs (Intel Xeon).", "r²SCAN single point, 74 runs: from 12 s (60 atoms, 2×2×2 k-mesh) to 71 s (100 atoms, 18 k-points) on 16 vCPUs (AMD EPYC), summing to 36 min.", "r²SCAN DFPT permittivity and Born charges with their ground state (20 atoms, 60 k-points, further k-points of its own for the field's response): 22 s on 16 vCPUs (AMD EPYC).", "phono3py and FourPhonon, phonon Boltzmann transport with three-phonon scattering and randomly sampled four-phonon processes, after a fit of force constants to given forces (20 atoms, 350 three-phonon q-points): 5.4 min on 16 vCPUs (Intel Xeon).", "Together these used 11 vCPU-hours."]}}